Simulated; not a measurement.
{"fragment": "Al(CH3)2", "formula": "AlC2H6", "face": "Ni₂Al₃(10-11)", "about": "Part of a network of reactions for the thermal atomic layer deposition of Ni2Al3 on itself. The slab was cut from the crystal at rev-vdW-DF2's lattice (a = 4.023, c = 4.895 Å), and is 8.5 Å thick, with its lowest 56% of atoms held and Al outermost. In rev-vdW-DF2 it had the lowest surface energy of 27 endings of 9 low-index faces that aren't polar, each in its smallest cell, at chemical potentials midway between those of the film's equilibria with its two neighbouring solids. In rev-vdW-DF2's tests of this slab with Cl, CO and an adatom, a finer k-mesh than the energies' moved an energy of adsorption by up to 0.01 eV (0.9%), a wider cell (where the site was the same) by 0.01 eV (0.9%), and more held layers by 0.04 eV (2.9%), where the percentages are of those energies' mean size.", "method": "Plane-wave PAW DFT. rev-vdW-DF2 made the structures and vibrations, from starts that learned potentials proposed, and r²SCAN+rVV10, optB88-vdW and RPBE are single points on those structures. optB88-vdW is close kin to rev-vdW-DF2, so their agreement shows little, and RPBE has no dispersion, so it binds large fragments too weakly. A star marks what is adsorbed. Each fragment is alone in its cell on a clean face, where a film that grows is crowded and rough. Energies are electronic, with no zero-point energy unless they say so. The slab is Al60Ni30, with its lowest 50 atoms held, in a cell of 1.21 nm² by 25 Å, with a dipole correction. Its k-mesh is 2×2 shifted for structures and 3×3 for energies, which are extrapolated from a Gaussian smearing of 0.2 eV. Each energy had a search for lower electronic states. rev-vdW-DF2's also tested for a magnet, and the other methods have spin only where it found one. Free molecules and solids were relaxed in rev-vdW-DF2 too, in cells and meshes of their own, and each method has one cutoff for them and the slab. Atoms count as bonded within 1.22 times the sum of their covalent radii plus 0.1 Å, and hollows of different stacking aren't told apart. Wavenumbers are with the slab held still, so by the reduced mass the stretch of a bond to one of its atoms is too low, by up to about half where that atom is much the lighter.", "search": "The learned potential PET-MAD relaxed 112 starts, which were made by docking it at random sites. It then tried 64 changes to the lowest. Another learned potential relaxed 144 more starts. DFT relaxed 5 of the proposed structures.", "known_errors": ["Against 9 binding energies of H, O and small molecules on Ru, Rh and Ir, derived from measurements, the mean absolute error was 0.33 eV (29% of the mean size) in rev-vdW-DF2, 0.49 (43%) in r²SCAN+rVV10, 0.33 (29%) in optB88-vdW and 0.29 (25%) in RPBE. In rev-vdW-DF2, all of them were too strong. RPBE's error is mostly that of NH₃ and two alkanes, which it binds too weakly or not at all. In rev-vdW-DF2, 7 differences between them of over 0.2 eV (0.61 on average) were 25% off, and 100% had the right sign. So rev-vdW-DF2 missed our pass mark (0.2 eV and 25%, with differences under 50% off and 85% right in sign). Trends between faces are barely tested. No measured case had a halogen, a precursor or a large ligand, or was on Mo or a compound.", "In all 26 whole reactions that were checked against tabulated enthalpies (of metal halides, carbonyls and RuO₄), all four methods put the way from the gaseous precursor to the film too far uphill, by a mean 1.6 to 1.9 eV a molecule (47% to 57% of the mean size). Their spread doesn't show this error, and how it's shared among the steps is unknown.", "A random 75 early fragments were searched again, about three times as hard and from another seed. In rev-vdW-DF2 that found a state over 0.1 eV lower (3% of a mean formation energy) in 6 of them, by at most 0.8 eV. The larger ones among them had had about 50 to 65 starts on PET-MAD, where later ones have 112."], "first_starts_that_became_something_else_on_PET-MAD": {"Al(CH3)* + CH3*": 1}, "formation_energy_eV": {"reaction": "Al(solid) + 2 CH4(g) → Al(CH3)2* + H2(g)", "rev-vdW-DF2": 0.44, "r²SCAN+rVV10": 0.41, "optB88-vdW": 0.3, "RPBE": 0.97, "range": "0.67 eV, 126% of their mean size (0.14 eV without RPBE)", "signs": "agree"}, "in_rev-vdW-DF2": {"bonded": "Al to 4 Al; C to 1 Al", "bonds_to_the_slab_Å": {"Al1–Al(s)": [2.65, 2.71, 2.73, 2.73], "C6–Al(s)": [2.2]}, "own_bonds_Å": {"Al1–C2": 1.98, "C2–H3": 1.1, "C2–H4": 1.1, "C2–H5": 1.1, "Al1–C6": 2.18, "C6–H7": 1.1, "C6–H8": 1.1, "C6–H9": 1.11}, "bader_charge_e": -0.39, "bader_charges_e": {"Al1": 1.17, "C2": -0.69, "H3": -0.01, "H4": -0.01, "H5": -0.01, "C6": -0.91, "H7": 0.03, "H8": 0.03, "H9": 0.01}, "work_function_eV": {"clean": 3.87, "with_it": 3.88}, "largest_move_of_a_slab_atom_Å": 0.32, "wavenumbers_cm-1": "69 85 92 119 134 138 169 205 280 384 522 612 622 641 665 1165 1186 1364 1384 1397 1404 2874 2929 2945 3002 3004 3010", "poses_and_their_eV_above_it_on_the_structures_mesh": [["Al to 4 Al; C to 1 Al", 0.0], ["Al to 4 Al; C to 1 Al", 0.16], ["Al to 4 Al; C to 1 Al", 0.19], ["Al to 4 Al and 1 Ni; C to 1 Al", 0.27]], "structure_Å": "Al1 0.00 0.00 1.95; C2 -0.36 -0.61 3.80; H3 -0.96 0.13 4.35; H4 0.57 -0.77 4.35; H5 -0.92 -1.56 3.78; C6 1.09 1.84 2.36; H7 0.28 2.23 2.99; H8 1.84 1.32 2.98; H9 1.62 2.75 2.01; Al(s) -1.72 0.98 0.08; Al(s) 1.68 -1.05 0.08; Al(s) 1.00 1.68 0.16; Al(s) -0.96 -1.61 -0.01"}, "run_times": ["a search for a fragment's poses with the learned potential PET-MAD (99 atoms): 460 s on 16 vCPUs (Intel Xeon).", "relaxations with a learned potential, and not DFT (99 atoms): 21 s on one shared H100.", "rev-vdW-DF2 relaxation of a slab, 6 runs (90 to 99 atoms): 31 to 532 s each on 16 vCPUs (AMD EPYC, Intel Xeon).", "rev-vdW-DF2 single point on a slab, with a search for lower electronic states, 3 runs (90 to 99 atoms): 43 to 650 s each on 16 vCPUs (Intel Xeon).", "r²SCAN+rVV10 single point on a slab, with a search for lower electronic states, 2 runs (90 to 99 atoms): 135 to 199 s each on 16 vCPUs (AMD EPYC, Intel Xeon).", "optB88-vdW single point on a slab, with a search for lower electronic states, 2 runs (90 to 99 atoms): 32 to 97 s each on 16 vCPUs (AMD EPYC, Intel Xeon).", "RPBE single point on a slab, with a search for lower electronic states, 2 runs (90 to 99 atoms): 42 to 54 s each on 16 vCPUs (AMD EPYC, Intel Xeon).", "rev-vdW-DF2 force constants of an adsorbate by finite differences in the DFT code, 2 runs (99 atoms): 392 to 1,097 s each on 16 vCPUs (AMD EPYC, Intel Xeon)."]}